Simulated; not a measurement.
{"formula": "TlAlS2", "space_group": "C2/c", "property": "spin–orbit splittings at the band edges", "method": {"name": "r²SCAN with spin–orbit coupling", "program": "dft", "known_error": "In our tests on 11 semiconductors with no atom heavier than tellurium, r²SCAN's split-off energies were typically 5% under the measured ones (in Carrier and Wei, arXiv:cond-mat/0403409), while its gaps are usually too narrow, and its spin splittings have had only one test against measurement (Sakano et al., arXiv:1205.3005)."}, "notes": ["The bands, and so the gap, were made self-consistent with spin–orbit coupling, with no atom moved.", "The crystal has an inversion, which with time reversal keeps every level twofold, so no band's spins are split.", "Coordinates of k are in the reciprocal axes of the conventional cell.", "The remaining notes are on the crystal's structure and ground state.", "The gap in r²SCAN+rVV10 is typically 20 to 30% too narrow, by our tests.", "With spin–orbit coupling a gap in r²SCAN+rVV10 is usually too narrow, so it needn't be nearer the real one than the gap without."], "caution": "The crystal's structure or ground state is in some doubt; see the notes after the results.", "values": {"r²SCAN_gap_without_the_coupling_eV": 2.21, "r²SCAN_gap_with_the_coupling_eV": 1.98, "valence_top_at": "Γ", "conduction_bottom_at": "near k = (0, 0.25, 0)", "valence_spin_splitting_meV": 0, "valence_spin_splitting_coefficient_α_eV_Å": 0, "conduction_spin_splitting_meV": 0, "conduction_spin_splitting_coefficient_α_eV_Å": 0}, "structure": {"cell": {"a": 10.259, "b": 10.257, "c": 15.133, "beta": 99.88}, "sites": [["Tl", "8f", 0.0361, 0.1881, 0.3886], ["Tl", "8f", 0.2155, 0.439, 0.1131], ["Al", "8f", 0.102, 0.1886, 0.6632], ["Al", "8f", 0.1453, 0.4357, 0.8378], ["S", "4e", 0, 0.4344, 0.25], ["S", "4e", 0, 0.9419, 0.25], ["S", "8f", 0.0437, 0.3124, 0.9287], ["S", "8f", 0.2062, 0.0631, 0.5748], ["S", "8f", 0.246, 0.1884, 0.2488]], "relaxed_in": "r²SCAN+rVV10", "starting_structure": "a calculated one from the Materials Project"}, "ground_state": {"method": "r²SCAN+rVV10", "program": "dft", "energy_above_hull_meV_per_atom": 0, "magnetic_order": "none"}, "notes_on_the_results": {"notes": ["Without the coupling, neither edge is a threefold level that lies clear of the other bands, so no split-off energy is given.", "The remaining notes are on the crystal's structure and ground state.", "Learned potentials relaxed some other structures of this formula and put them higher, and DFT didn't calculate them, so one may still be lower."]}, "run_times": {"this_property": ["r²SCAN single point (32 atoms, 16 k-points): 25 s on 4 vCPUs (AMD EPYC).", "r²SCAN single point (32 atoms, 48 k-points): 22 s on 16 vCPUs (AMD EPYC).", "r²SCAN single point with band energies, 5 runs (32 atoms, 16 k-points): from 10 s (bands at 9 k-points) to 24 s (bands at 52 k-points) on 16 vCPUs (AMD EPYC), summing to 74 s.", "r²SCAN+SOC single point with band energies (32 atoms, 16 k-points, with a search for the band edges over many further k-points): 35 s on 16 vCPUs (AMD EPYC).", "Together these used 37 vCPU-minutes."]}}